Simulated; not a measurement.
{"formula": "Y4PdS3", "space_group": "Cmmm", "property": "relaxed structure and formation energy", "method": {"name": "r²SCAN", "program": "dft", "known_error": "On compounds other than oxides and halides in our tests, it missed measured formation enthalpies by 0.06 eV per atom and volumes by 1.6% on average. Its competing phases and elements may have used any of our builds. Put on one zero, their energies agreed within 0.13 meV per atom in nine of ten, but about one magnetic run in fifty ended in another state."}, "notes": ["A learned potential took the relaxation's first steps, and DFT finished it. No distortion of lower symmetry was looked for, except any that an order of spins or orbitals brings, so the crystal may be unstable against one.", "The hull is built from a list of measured and predicted phases of these elements, in the same method. Most of those were relaxed by a learned potential and then loosely by DFT, which in a few left the potential's cell as it was.", "In our tests the cohesive energies of 22 transition metals missed by 0.4 eV per atom on average, and a compound carries its elements' errors in proportion.", "The states at the Fermi level are averaged over about 0.1 eV.", "A label such as Y1 counts that element's sites, in the structure's order.", "Our list of phases has no other structure of this formula, so none was compared."], "values": {"formation_energy_eV_per_atom": -1.886, "energy_above_hull_meV_per_atom": 42, "cohesive_energy_eV_per_atom": 5.57, "band_gap_eV": 0.0, "states_at_fermi_level_per_eV_per_atom": 0.43, "unenhanced_sommerfeld_coefficient_mJ_per_K2_per_mol_of_atoms": 1.02, "density_g_per_cm3": 5.27, "volume_Å3_per_atom": 21.97, "magnetic_order": "none", "dimensions_of_bonding": 3, "is_polar": false, "nearest_neighbours_Å": {"Y–Pd": 2.79, "Y–S": 2.79}, "neighbours": {"Y1": "2 Pd at 2.79 Å and 4 S (2 at 2.80 and 2 at 2.81 Å)", "Y2": "5 S (1 at 2.79 and 4 at 2.80 Å) and 1 Pd at 2.84 Å", "Pd": "6 Y (4 at 2.79 and 2 at 2.84 Å) [octahedron]", "S1": "6 Y (2 at 2.79 and 4 at 2.80 Å)", "S2": "6 Y (4 at 2.80 and 2 at 2.81 Å)"}, "shortest_distances_of_other_pairs_Å": {"Y–Y": 3.9, "Pd–Pd": 3.9}, "lowest_mixture_of_other_formulas": [{"formula": "YS", "space_group": "Fm-3m", "share_of_atoms": 0.5, "formation_energy_eV_per_atom": -2.264, "structure_is_from": "the Materials Project"}, {"formula": "Y2PdS", "space_group": "Cmcm", "share_of_atoms": 0.5, "formation_energy_eV_per_atom": -1.592, "structure_is_from": "Alexandria"}], "energy_above_that_mixture_meV_per_atom": 42}, "structure": {"cell": {"a": 8.008, "b": 11.254, "c": 3.901}, "sites": [["Y", "4g", 0.2504, 0, 0], ["Y", "4j", 0, 0.2476, 0.5], ["Pd", "2c", 0.5, 0, 0.5], ["S", "2d", 0, 0, 0.5], ["S", "4e", 0.25, 0.25, 0]], "relaxed_in": "r²SCAN", "before_relaxation": {"source": "a calculated one from the Alexandria database", "space_group": "Cmmm", "cell": {"a": 8.051, "b": 11.253, "c": 3.904}, "sites": [["Y", "4g", 0.2461, 0, 0], ["Y", "4j", 0, 0.246, 0.5], ["Pd", "2c", 0.5, 0, 0.5], ["S", "2d", 0, 0, 0.5], ["S", "4e", 0.25, 0.25, 0]]}}, "notes_on_the_results": {"notes": ["Through its 4 S, Y1 shares edges with 5 Y, and corners with 10 Y (Y–S–Y 88 to 180°). Through its 5 S, Y2 shares edges with 8 Y, and corners with 9 Y (Y–S–Y 91 to 180°). That count leaves out Pd.", "The formation energy is relative to hcp Y (ferromagnetic in r²SCAN, unlike the real metal; the moments lower that metal by about 40 meV per Y atom), fcc Pd (ferromagnetic in r²SCAN, unlike the real metal; the moments lower that metal by about 10 meV per Pd atom) and orthorhombic S₈.", "No lower state came from starting with parallel or opposed spins."]}, "run_times": {"relaxation_and_ground_state": ["The learned potential PET-MAD, first guess at the structure, which DFT may not use (8 atoms): 10 s on 4 vCPUs (AMD EPYC).", "r²SCAN single point, 9 runs (8 atoms): from 6 s (250 k-points, light settings) to 19 s (540 k-points) on 4 vCPUs (AMD EPYC), summing to 1.9 min.", "r²SCAN single point, 4 runs (spin-polarised, light settings): from 10 s (8 atoms, 225 k-points) to 14 s (16 atoms, 112 k-points) on 16 vCPUs (AMD EPYC), summing to 48 s.", "r²SCAN relaxation, 2 runs (8 atoms): 9 s (240 k-points, 5 steps) and 10 s (540 k-points, 4 steps) on 16 vCPUs (AMD EPYC).", "r²SCAN single point with band energies (8 atoms, 250 k-points, bands at 221 k-points): 9 s on 16 vCPUs (AMD EPYC).", "Together these used 28 vCPU-minutes."]}}